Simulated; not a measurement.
{"formula": "Cu2HgSnSe2S2", "space_group": "C2", "property": "surface energy and work function", "of": {"face": "(0 0 1)", "termination": "half a plane of Hg, with Se at 0.59 Å beneath it as cut"}, "method": {"name": "r²SCAN on a slab", "program": "dft", "known_error": "In our r²SCAN tests, work functions were 0.2 eV too low on average and up to 0.7 (37 faces of 16 crystals), and five elements' mean surface energies within 21% of measurement; compounds' are untested."}, "notes": ["The surface stress is rough: in our test on one face of a metal, it went from 0.8 to 1.9 N/m with the mesh and the thickness.", "The cut leaves half of one plane on each side, and a face that ends in a whole plane can have very different values.", "The cut breaks 5.6 Cu–Se (2.45 Å), 2.8 Hg–S (2.59 Å) and 2.8 Hg–Se (2.66 Å) bonds per nm², for the two new faces together.", "The slab is bare and stoichiometric. A learned potential (PET-OMat) chose its cut and starting positions, from which r²SCAN relaxed it. A reconstruction may have been missed, and no other thickness was tried.", "The values leave out spin–orbit coupling.", "The remaining notes are on the crystal's structure and ground state.", "r²SCAN puts Cu's and Ag's filled d levels too high, so such a compound's gap is typically 0.6 to 1.1 eV too narrow, and can close."], "caution": "Some of these results are doubtful; see the notes after them.", "values": {"surface_energy_J_per_m2": 0.4, "work_function_eV": null, "tensile_surface_stress_averaged_over_directions_N_per_m": 0.1, "outer_atoms_move_out_from_slab_middle_A": {"Hg": -1.02}}, "structure": {"cell": {"a": 12.547, "b": 5.716, "c": 5.73, "beta": 116.69}, "sites": [["Cu", "4c", 0.2502, 0, 0.2793], ["Hg", "2a", 0, 0.4961, 0], ["Sn", "2b", 0, 0.0124, 0.5], ["Se", "4c", 0.1445, 0.7621, 0.8853], ["S", "4c", 0.1389, 0.2444, 0.3974]], "relaxed_in": "r²SCAN", "starting_structure": "a calculated one from the Open Quantum Materials Database", "slab": {"atoms": 48, "thickness_A": 15.4, "surface_cell": {"a": 5.72, "b": 12.55, "gamma": 90.0}}}, "ground_state": {"method": "r²SCAN", "program": "dft", "energy_above_hull_meV_per_atom": 20, "magnetic_order": "none"}, "notes_on_the_results": {"notes": ["The crystal has next to no gap, but the slab has one of 0.42 eV, and its Fermi level is taken at the middle of that. So its levels are unreliable, and aren't given as values.", "Relaxing moves Hg atoms by up to 1.1 Å, so the values are of a face that has rearranged, and may no longer end as it was cut.", "Another cut of this face gives 0.38 J/m², as the mean of its two sides."]}, "run_times": {"this_property": ["The learned potential PET-OMat, first guess at the structure, which DFT may not use (8 atoms): 11 s on 4 vCPUs (AMD EPYC).", "The learned potential PET-OMat, screening and relaxations of candidate slabs, 3 runs (at most 112 atoms): from 48 s (1 face) to 5.0 min (15 faces) on 16 vCPUs (AMD EPYC), summing to 6.8 min.", "r²SCAN relaxation in a fixed cell, 5 runs (cell with vacuum): from 55 s (24 atoms, 49 k-points, 5 steps) to 3.5 min (48 atoms, 24 k-points, 7 steps) on 16 vCPUs (AMD EPYC), summing to 11 min.", "r²SCAN single point, 10 runs: from 50 s (8 atoms, 1,040 k-points) to 2.9 min (48 atoms, 48 k-points, cell with vacuum) on 16 vCPUs, summing to 16 min.", "r²SCAN single point with band energies, 4 runs (cell with vacuum): from 76 s (24 atoms, 100 k-points, bands at 28 k-points) to 4.0 min (48 atoms, 48 k-points, bands at 17 k-points) on 16 vCPUs (AMD EPYC), summing to 12 min.", "Together these used 12 vCPU-hours.", "These runs were for 5 cuts of its faces together."]}}